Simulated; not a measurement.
{"formula": "BaZnTe2O7", "space_group": "Ama2", "property": "point defect", "of": {"defect": "C on O's site", "site": ["O", "4b", 0.25, 0.4841, 0.9669]}, "method": {"name": "HSE06 supercell at one k-point, with the atoms held where r²SCAN left them after a search in PBEsol, and corrected for its size", "program": "VASP 6.6.1, with our DFT code for the band gap and the permittivities, and pydefect 0.10.1 for the correction"}, "notes": ["VASP then ran HSE06 on seven of the defect's structures and on the perfect cell, with the atoms held. Those are the states that were stable in r²SCAN or might become so, and the hybrid hasn't tested any other charge. The valence-band top is the perfect cell's highest level, moved by r²SCAN's step from its k-point to the true top, and the gap of 3.6 eV is HSE06's by our DFT code. These values leave out spin–orbit coupling, which hardly changes the ground state's gap.", "The remaining notes are on the crystal's structure and ground state.", "The gap of an oxide of Zn, Cd, In or tetravalent Sn in r²SCAN is often half the real one."], "caution": "Some of these results are doubtful; see the notes after them.", "structure": {"cell": {"a": 5.56, "b": 15.405, "c": 7.323}, "sites": [["Ba", "4b", 0.25, 0.2105, 0], ["Zn", "4b", 0.25, 0.1152, 0.4838], ["Te", "4b", 0.25, 0.4223, 0.7385], ["Te", "4b", 0.25, 0.4266, 0.2547], ["O", "4a", 0, 0, 0.1287], ["O", "4b", 0.25, 0.3654, 0.4985], ["O", "4b", 0.25, 0.4841, 0.9669], ["O", "8c", 0.006, 0.1443, 0.6894], ["O", "8c", 0.0061, 0.3442, 0.8092]], "relaxed_in": "r²SCAN", "starting_structure": "a measured one from the Crystallography Open Database"}, "values": {"host_band_gap_eV": 3.57, "stable_charges": null, "transition_levels": [{"charges": "+4/+3", "above_valence_band_eV": 1.29, "below_conduction_band_eV": 2.28}, {"charges": "+3/+2", "above_valence_band_eV": 1.34, "below_conduction_band_eV": 2.23}, {"charges": "+2/0", "above_valence_band_eV": 2.11, "below_conduction_band_eV": 1.46}, {"charges": "0/-1", "above_valence_band_eV": null, "below_conduction_band_eV": null}]}, "ground_state": {"method": "r²SCAN", "program": "our DFT code", "energy_above_hull_meV_per_atom": 0, "magnetic_order": "none"}, "notes_on_the_results": {"notes": ["Charges from +4 to −2 were calculated, in a supercell of 88 atoms whose images lie 10.2 Å apart. There, at one mean-value k-point, away from Γ, VASP relaxed 26 defect structures with PBEsol, and then, with r²SCAN, the best at each charge that the defect held. A relaxation stops, often at its first step in the second functional, once it is predicted to gain under 4 meV more in the first or 8 meV in the second, and that gain is counted. One that runs out of steps may have up to 50 meV left. The size correction (after Kumagai and Oba) uses a static permittivity of 9.3 to 19.0 by axis. Of three sites it is on the one that is lowest at a charge of −2, by 1.60 and 1.97 eV in PBEsol. Its other charges were started only there, and on another site its levels may differ. Of the five sites that O has, only three were calculated.", "The study in r²SCAN has these doubts. At a charge of −1, but for the move of the conduction-band bottom to HSE06's, electrons are bound hardly more deeply than in the perfect crystal, if at all, and may lie on the host. So that charge isn't counted. Whether a charge more negative than 0 is stable isn't known, since that turns on an energy that this method can't give. The hybrid ran only on its structures, so a level beside a charge of −1 isn't settled here either.", "As the Fermi level rises through the gap, the defect's charge seems to go from +4 to +3, then +2, then 0, then −1. (+4/+3) lies 1.29 eV above the valence-band top and 2.28 eV below the conduction-band bottom. (+3/+2) lies 1.34 eV above the valence-band top and 2.23 eV below the conduction-band bottom. (+2/0) lies 2.11 eV above the valence-band top and 1.46 eV below the conduction-band bottom. It takes more than one electron at once (negative U), and there the charge +1 lies 0.32 eV higher. (0/−1) isn't settled, and came out 2.93 eV above the valence-band top and 0.65 eV below the conduction-band bottom.", "Counting from the valence-band top, the study from r²SCAN's energies, in the same gap, has (+4/+3) at 1.36 eV; (+3/+2) at 1.45 eV; (+2/0) at 2.25 eV; (0/−1) at 2.89 eV. Not all of that study's levels are settled.", "At a charge of −1, with one unpaired electron and 78% of the atoms' spin on one Te and four O, it has 3 O at 1.29 Å, where O had 2 Te at 1.92 to 2.29 Å and 1 Zn at 2.02 Å (of which 1 Zn is now 2.31 Å away and 2 Te are now 3.44 to 3.70 Å away), and lies 2.2 Å off the site, and 2 O atoms have moved 1.2 to 1.5 Å off their sites. At a charge of 0, it has 3 O at 1.29 Å, where O had 2 Te at 1.92 to 2.29 Å and 1 Zn at 2.02 Å (of which 1 Zn is now 2.44 Å away and 2 Te are now 3.43 to 3.73 Å away), and lies 2.3 Å off the site, and one O atom has moved 1.1 Å towards the defect's site. At a charge of +2, it has 3 O at 1.27 to 1.31 Å, where O had 2 Te at 1.92 to 2.29 Å and 1 Zn at 2.02 Å (of which 1 Zn is now 2.58 Å away and 2 Te are now 3.37 to 3.81 Å away), and lies 2.4 Å off the site, and 2 O atoms have moved 0.8 to 1.0 Å off their sites. At a charge of +3, with one unpaired electron and 85% of the atoms' spin on two O and one Te, it has 3 O at 1.27 to 1.31 Å, where O had 2 Te at 1.92 to 2.29 Å and 1 Zn at 2.02 Å (of which 1 Zn is now 2.59 Å away and 2 Te are now 3.42 to 3.77 Å away), and lies 2.4 Å off the site, and 2 O atoms have moved 0.7 to 1.0 Å off their sites. At a charge of +4, it has 3 O at 1.29 Å, where O had 2 Te at 1.92 to 2.29 Å and 1 Zn at 2.02 Å (of which 1 Zn is now 2.61 Å away and 2 Te are now 3.55 to 3.60 Å away), and lies 2.4 Å off the site, and one Te atom has moved 1.0 Å away from the defect's site.", "At a charge of −1, HSE06 leaves a force of 0.9 eV/Å, net of any in the perfect cell, on an atom, so that state might gain up to some tenths of an eV by relaxing.", "At a charge of −2 at least one starting structure didn't settle, or rearranged the whole cell, and is left out.", "At a charge of −1, 0, +2, +3 and +4 it has moved so far that it is really an interstitial beside a vacancy. Only the nearest neighbours are listed, so longer bonds may be left out.", "The charge +3 is stable by only 0.03 eV, which is within this method's error, so it may not be stable at all. HSE06 often makes so wide a gap too narrow, by a few tenths of an eV or, in the widest, by over 2 eV, so levels may lie further from one edge or both than is given, and one just inside the true gap may be missed."], "on_the_method": {"known_error": "Only two deep acceptors' levels were checked, which were 0.06 and 0.13 eV deeper than measured."}}, "run_times": {"this_property": ["Our DFT code, r²SCAN single point (22 atoms, 36 k-points): 19 s on 4 vCPUs (AMD EPYC).", "Our DFT code, HSE06 single point with band energies (22 atoms, 36 k-points, bands at 2 k-points): 2.7 min on 16 vCPUs (AMD EPYC).", "Our DFT code, r²SCAN single point with band energies (22 atoms, 64 k-points, bands at 4 k-points): 25 s on 4 vCPUs (AMD EPYC).", "Our DFT code, r²SCAN DFPT Γ-point phonons, permittivity and Born charges with their ground state (22 atoms, 48 k-points, further k-points of its own for the field's response): 2.1 min on 16 vCPUs (AMD EPYC).", "pydefect, finite-size charge corrections, 34 runs: 2 to 4 s each on 4 vCPUs, summing to 95 s.", "Its runs, timed or not, include those on the perfect crystal, and the semilocal search for the defect's structures."]}}